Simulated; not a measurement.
{"formula": "MgIrSn", "space_group": "P4/nmm", "property": "plasma frequency and Fermi velocity", "method": {"name": "r²SCAN", "program": "The DFT code and BoltzTraP2 26.3.1", "known_error": "In our tests on 28 metals, its plasma frequencies missed the measured ones by 13% in the median and were mostly too high, most of all in the magnets Fe and FeSn, at 1.7 and 2.6 times the measured."}, "notes": ["BoltzTraP2 interpolated the bands from 168 irreducible k-points. The sums over the Fermi surface are at 300 K, without spin–orbit coupling. The plasma frequency is Drude's, unscreened. All electrons are taken to have one mean free path λ, which isn't calculated. Correlations that make electrons heavier are left out."], "caution": "The crystal's structure or ground state is in some doubt; see the notes after the results.", "structure": {"origin_choice": 2, "cell": {"a": 4.294, "c": 6.355}, "sites": [["Mg", "2c", 0.25, 0.25, 0.2716], ["Ir", "2a", 0.75, 0.25, 0], ["Sn", "2c", 0.25, 0.25, 0.7364]], "relaxed_in": "r²SCAN", "starting_structure": "a calculated one from the Alexandria database"}, "values": {"plasma_frequency_eV": 4.59, "rms_fermi_velocity_1e5_m_per_s": 6.42, "resistivity_times_mean_free_path_1e-16_ohm_m2": 15.6, "lowest_plasma_frequency_eV": 4.07, "highest_plasma_frequency_eV": 4.83, "resistivity_times_mean_free_path_along_best_axis_1e-16_ohm_m2": 14.4, "resistivity_times_mean_free_path_along_worst_axis_1e-16_ohm_m2": 18.5}, "ground_state": {"method": "r²SCAN", "program": "dft", "energy_above_hull_meV_per_atom": 17, "magnetic_order": "none"}, "notes_on_the_results": {"notes": ["The plasma frequency is 4.83 eV in the ab plane and 4.07 along c, with a root mean square of 4.59. On their own k-mesh, these sums have 0.38 states per eV and atom at the Fermi level.", "The resistivity times λ is 14.4 × 10⁻¹⁶ Ω m² in the ab plane and 18.5 along c, with a harmonic mean of 15.6.", "The remaining notes are on the crystal's structure and ground state.", "Another structure of this formula, one from OQMD in space group F-43m, lies 6 meV per atom below the crystal."]}, "run_times": {"this_property": ["r²SCAN single point with band energies, 2 runs (6 atoms, 384 k-points): 15 s (bands at 75 k-points) and 16 s (bands at 168 k-points) on 4 vCPUs (Intel Xeon).", "r²SCAN single point with band energies (6 atoms, 384 k-points, bands at 320 k-points): 15 s on 16 vCPUs (Intel Xeon).", "BoltzTraP2, band interpolation and Boltzmann transport, 2 runs (6 atoms, 2 bands): 7 s (75 irreducible k-points) and 7 s (168 irreducible k-points) on 4 vCPUs (AMD EPYC).", "Together these used 7.0 vCPU-minutes."]}}